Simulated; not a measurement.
{"formula": "Ba3Ru2O9", "space_group": "R-3c", "property": "orbital make-up of the electronic states", "method": {"name": "r²SCAN, with Löwdin's projections of the states", "program": "our DFT code", "known_error": "In our tests on 61 crystals, our DFT code and VASP agreed within 0.05 eV on a centre and 1 point on a share nine times in ten, but another choice of orbitals often changes a share by 10 to 60% of itself, and typically moves a centre by 0.1 eV, or by 0.3 for an early metal's d and 0.7 for a metal's p."}, "notes": ["Our DFT code projects the states on free atoms' orbitals, made orthogonal by Löwdin's method, and our own script averages over energy, so counts and shares are approximate.", "A shell's centre is the mean energy of the middle 80% of its filled states, over all its element's atoms, and its marks are the means around their 10% and 90% points. Its count includes its share of the bonds, so a formally empty shell has one too.", "What a shell has below the lowest energy that is counted, as in the 2s bands of N, O and F, is left out, so its count can be short.", "Energies are from the Fermi level, and states are counted down to −12 eV, or −17 for Ba 5p. A shell may have gaps between its marks, so its centre is a mean and needn't be a level. Weight in a distant band can pull a mark far out, and the centre too.", "Densities of states are of both spins, and are converged to about 5%, except beside narrow peaks and in dips. Those at the Fermi level are averaged over about 0.1 eV, so beside a steep edge they take in its tail.", "The rest of the states lies in shells that aren't named, such as most elements' outer s, or in no orbital, as between the atoms. Most metals' empty p shells aren't projected on, so their neighbours' counts and shares take in part of that weight.", "The empty d shell of Ba is projected on for the shares, and not for the counts.", "The d shell of Ba is wide enough to take in part of the neighbours' states, so its weight at the Fermi level can be too high.", "These states are calculated without spin–orbit coupling, which would split Ba 5p.", "The remaining notes are on the crystal's structure and ground state.", "Without a U, r²SCAN can turn an insulating oxide or halide with moments into a metal.", "r²SCAN can give a metal moments that are too large, or that the real one lacks, and can choose the wrong order."], "caution": "The crystal's structure or ground state is in some doubt; see the notes after the results.", "values": {"filled_shells": {"Ba 5p": {"electrons_per_atom": 5.9, "centre_eV": -11.62, "lower_mark_eV": -11.9, "upper_mark_eV": -10.6}, "Ru 4d": {"electrons_per_atom": 5.5, "centre_eV": -5.17, "lower_mark_eV": -6.6, "upper_mark_eV": -0.7}, "O 2p": {"electrons_per_atom": 4.9, "centre_eV": -3.27, "lower_mark_eV": -6.0, "upper_mark_eV": -1.4}}, "states_at_the_fermi_level_per_eV_per_atom": 0.48, "mean_states_per_eV_per_atom_in_ranges_from_the_fermi_level": {"−1.5 to 0 eV": 0.26, "−0.3 to 0 eV": 0.39, "0 to 0.3 eV": 0.47, "0 to 1.5 eV": 0.36}, "shares_at_the_fermi_level_percent": {"O 2p": 54, "Ru 4d": 39, "Ba 5d": 3, "the rest": 3}, "states_at_the_fermi_level_per_eV_per_atom_of_its_element": {"Ba 5d": 0.073, "Ru 4d": 1.32, "O 2p": 0.4}}, "structure": {"cell": {"a": 10.013, "c": 13.894}, "sites": [["Ba", "18e", 0.3329, 0, 0.25], ["Ru", "12c", 0, 0, 0.1476], ["O", "18e", 0.853, 0, 0.25], ["O", "36f", 0.0003, 0.1613, 0.4126]], "relaxed_in": "r²SCAN", "starting_structure": "a calculated one from the Alexandria database"}, "ground_state": {"method": "r²SCAN", "program": "our DFT code", "energy_above_hull_meV_per_atom": 0, "magnetic_order": "ferromagnetic"}, "notes_on_the_results": {"notes": ["Within 1.5 eV of the Fermi level the density of states, per eV and atom and averaged over about 0.1 eV, is highest (0.89) at the lower end of that range. Unaveraged, it is under 0.002, as in a gap or a very light band, from about −1.07 to −0.82 eV.", "The remaining notes are on the crystal's structure and ground state.", "The Ru ions lie on a symmetry axis and, by a rough count from the net moment, may have their d level partly filled. Uniform strains that split it led to no clearly lower state, but no run started from a Jahn–Teller distortion that alternates from ion to ion. So r²SCAN could have missed a gap that needs such a distortion, or an order of the orbitals or charges.", "The ground state leaves out spin–orbit coupling, which is strong on Ru, and can change or remove the moments, and with them the order and any gap."]}, "run_times": {"this_property": ["Our DFT code, r²SCAN single point with density of states, 2 runs (28 atoms, 5×5×5 k-mesh, 9×9×9 k-mesh for the density of states, spin-polarised): 68 to 91 s each on 16 vCPUs (AMD EPYC).", "Of these, the runs added for the analysis of the shells (methods run: r²SCAN) used 18 vCPU-minutes.", "Of these, the runs added for the analysis of the Fermi level (methods run: r²SCAN) used 24 vCPU-minutes.", "A calculation may also rest on runs that weren't added for it."]}}